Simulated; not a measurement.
{"formula": "Ba8SrB6N12", "space_group": "Pm-3m", "property": "lattice thermal conductivity", "of": {"temperature_K": 300}, "method": {"name": "harmonic phonons by finite displacements in r²SCAN", "program": "Our DFT code for the forces and phonopy 4.13 for the interpolation, with our own scripts for the force constants and sums", "known_error": "In our tests of r²SCAN, 11 of 136 crystals with a measured structure had an imaginary mode, and in 7 crystals whose lowest mode was at 20i to 73i cm⁻¹, VASP's lay within 9 cm⁻¹ of it."}, "notes": ["The remaining notes are on the crystal's structure and ground state.", "The gap in r²SCAN is typically 20 to 30% too narrow, by our tests."], "structure": {"cell": {"a": 7.973}, "sites": [["Ba", "8g", 0.2619, 0.2619, 0.2619], ["Sr", "1a", 0, 0, 0], ["B", "3c", 0, 0.5, 0.5], ["B", "3d", 0.5, 0, 0], ["N", "6e", 0.3306, 0, 0], ["N", "6f", 0.1681, 0.5, 0.5]], "relaxed_in": "r²SCAN", "starting_structure": "a calculated one from the Materials Project"}, "values": {"conductivity_W_per_m_K": null}, "ground_state": {"method": "r²SCAN", "program": "our DFT code", "energy_above_hull_meV_per_atom": 0, "magnetic_order": "none"}, "notes_on_the_results": {"notes": ["No conductivity was calculated, since the Boltzmann equation needs every phonon to be real.", "There are imaginary modes at 1 of the 4 wavevectors that were calculated. The lowest calculated mode is 14i cm⁻¹ at Γ. It has 90% of its kinetic energy on Ba and 10% on N. So the crystal would probably distort at 0 K, unless zero-point motion prevents it. Heat can make such a structure stable, which harmonic phonons can't show."]}, "run_times": {"this_property": ["Our DFT code, r²SCAN single point (27 atoms, 32 k-points): 11 s on 4 vCPUs (AMD EPYC).", "Our DFT code, r²SCAN single point, 27 runs: from 11 s (27 atoms, 32 k-points) to 70 s (54 atoms, 16 k-points) on 16 vCPUs, summing to 9.3 min.", "Our DFT code, r²SCAN DFPT permittivity and Born charges with their ground state (27 atoms, 32 k-points, further k-points of its own for the field's response): 14 s on 16 vCPUs (AMD EPYC).", "phonopy, phonon spectrum and thermal properties from given force constants (27 atoms): 6 s on 4 vCPUs (Intel Xeon).", "phonopy, phonon density of states from given force constants (27 atoms): 2 s on 4 vCPUs (Intel Xeon).", "Together these used 2.6 vCPU-hours."]}}